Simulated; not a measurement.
{"formula": "BaAg2Nb2O7", "space_group": "Imm2", "property": "electric field gradients and quadrupole couplings", "method": {"name": "r²SCAN", "program": "dft", "known_error": "In our tests on 74 crystals, 83 quadrupole couplings of various elements lay typically 10% from the measured ones, and within 25% four times in five, though small ones can be far off."}, "notes": ["The gradients are for atoms at rest. Vzz is the tensor's principal value of largest size. A coupling is the size of eQVzz/h, for the isotope's tabulated quadrupole moment Q (Stone, IAEA, INDC(NDS)-0833, 2021). A site's number counts its element's sites in the structure's order.", "The remaining notes are on the crystal's structure and ground state.", "r²SCAN puts Cu's and Ag's filled d levels too high, so such a compound's gap is typically 0.8 to 1.5 eV too narrow, and can close."], "structure": {"cell": {"a": 3.979, "b": 21.603, "c": 4.034}, "sites": [["Ag", "4d", 0, 0.2298, 0], ["Ba", "2a", 0, 0, 0.3358], ["Nb", "4d", 0, 0.401, 0.3511], ["O", "2b", 0, 0.5, 0.321], ["O", "4d", 0, 0.0915, 0.8177], ["O", "4d", 0, 0.3138, 0.3217], ["O", "4d", 0, 0.4089, 0.8171]], "relaxed_in": "r²SCAN", "starting_structure": "a calculated one from the Alexandria database"}, "values": {"sites": {"Ag": {"Vzz_1e21_V_per_m2": 15.6, "asymmetry": 0.12}, "Ba": {"Vzz_1e21_V_per_m2": -0.33, "asymmetry": 0.25, "isotope": "137Ba", "quadrupole_coupling_size_MHz": 1.91, "highest_NQR_line_MHz": 0.963}, "Nb": {"Vzz_1e21_V_per_m2": 3.21, "asymmetry": 0.61, "Vzz_axis": "at 32° to its shortest bond (to O)", "isotope": "93Nb", "quadrupole_coupling_size_MHz": 24.8, "highest_NQR_line_MHz": 4.01}, "O1": {"Vzz_1e21_V_per_m2": 3.61, "asymmetry": 0.06, "isotope": "17O", "quadrupole_coupling_size_MHz": 2.23, "highest_NQR_line_MHz": 0.669}, "O2": {"Vzz_1e21_V_per_m2": 2.48, "asymmetry": 0.18, "isotope": "17O", "quadrupole_coupling_size_MHz": 1.53, "highest_NQR_line_MHz": 0.457}, "O3": {"Vzz_1e21_V_per_m2": -2.19, "asymmetry": 0.4, "isotope": "17O", "quadrupole_coupling_size_MHz": 1.36, "highest_NQR_line_MHz": 0.395}, "O4": {"Vzz_1e21_V_per_m2": 1.87, "asymmetry": 0.75, "isotope": "17O", "quadrupole_coupling_size_MHz": 1.16, "highest_NQR_line_MHz": 0.319}}}, "ground_state": {"method": "r²SCAN", "program": "dft", "energy_above_hull_meV_per_atom": 65, "magnetic_order": "none"}, "notes_on_the_results": {"notes": ["By Löwdin's projections, Nb's d orbitals hold 3.05 electrons, and dxy + dx²−y² − (dxz + dyz)/2 − dz² is +0.02, with z along the axis of Vzz. These counts move charge from anions to cations, so they compare only between sites with like neighbours, and to about 0.03 electron. A positive imbalance makes Vzz more positive, but uneven p orbitals, which aren't counted, often outweigh it."]}, "run_times": {"this_property": ["r²SCAN single point with electric field gradients (12 atoms, 240 k-points): 23 s on 4 vCPUs (AMD EPYC).", "r²SCAN single point (12 atoms, 240 k-points): 28 s on 4 vCPUs (AMD EPYC).", "Together these used 3.4 vCPU-minutes."]}}